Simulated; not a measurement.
{"formula": "RbBaAlH6", "space_group": "F-43m", "property": "spin–orbit splittings at the band edges", "method": {"name": "r²SCAN with spin–orbit coupling", "program": "dft", "known_error": "In our tests on 11 semiconductors with no atom heavier than tellurium, r²SCAN's split-off energies were typically 5% under the measured ones (in Carrier and Wei, arXiv:cond-mat/0403409), while its gaps are usually too narrow, and its spin splittings have had only one test against measurement (Sakano et al., arXiv:1205.3005)."}, "notes": ["The bands, and so the gap, were made self-consistent with spin–orbit coupling, with no atom moved.", "The remaining notes are on the crystal's structure and ground state.", "The gap in r²SCAN is typically 20 to 30% too narrow, by our tests."], "values": {"r²SCAN_gap_without_the_coupling_eV": 3.45, "r²SCAN_gap_with_the_coupling_eV": 3.45, "valence_top_at": "X", "conduction_bottom_at": "Γ", "valence_spin_splitting_meV": 0, "valence_spin_splitting_coefficient_α_eV_Å": "under 0.05", "conduction_spin_splitting_meV": 0, "conduction_spin_splitting_coefficient_α_eV_Å": "under 0.05"}, "structure": {"cell": {"a": 8.032}, "sites": [["Rb", "4a", 0, 0, 0], ["Ba", "4b", 0.5, 0.5, 0.5], ["Al", "4c", 0.25, 0.25, 0.25], ["H", "24g", 0.0322, 0.25, 0.25]], "relaxed_in": "r²SCAN", "starting_structure": "a calculated one, made by putting other elements into a structure from the Materials Project or the Crystallography Open Database and relaxing it with the learned potential PET-OMat"}, "ground_state": {"method": "r²SCAN", "program": "dft", "energy_above_hull_meV_per_atom": 0, "magnetic_order": "none"}, "notes_on_the_results": {"notes": ["Without the coupling, neither edge is a threefold level that lies clear of the other bands, so no split-off energy is given.", "Spins at the valence edge: the band's two branches lie within 1 meV of each other. Near X they have no splitting that is linear in k, or one with a coefficient under 0.05 eV Å.", "Spins at the conduction edge: the band's two branches lie within 1 meV of each other. Near Γ they have no splitting that is linear in k, or one with a coefficient under 0.05 eV Å."]}, "run_times": {"this_property": ["r²SCAN+SOC single point with band energies (9 atoms, 4×4×4 k-mesh, with a search for the band edges over many further k-points): 4 s on 16 vCPUs (AMD EPYC)."]}}